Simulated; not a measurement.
{"series": "CH3CH2CH2*, on the clean faces of conductors", "what_changes": "the face", "about": "These values are gathered from the members' own records, and the series may have further members that aren't given here. A pair of members is compared in the methods that have both. The methods disagree on it if two put it in opposite orders, each by more than any stated margin, and it's otherwise too close to tell if one is within that margin. Signs are counted likewise. A percentage is null where the mean size is within the margin. Agreement between methods doesn't show that they're right.", "quantities": [{"quantity": "the energy of 3 CH4(g) → CH3CH2CH2* + 2.5 H2(g), in eV", "methods_and_checks": ["Plane-wave PAW DFT. rev-vdW-DF2 made the structures and vibrations, from starts that learned potentials proposed, and r²SCAN+rVV10, optB88-vdW and RPBE are single points on those structures. optB88-vdW is close kin to rev-vdW-DF2, so their agreement shows little, and RPBE has no dispersion, so it binds large fragments too weakly. A star marks what is adsorbed. Each fragment is alone in its cell on a clean face, where a film that grows is crowded and rough. Energies are electronic, with no zero-point energy unless they say so. Against 9 binding energies of H, O and small molecules on Ru, Rh and Ir, derived from measurements, the mean absolute error was 0.33 eV (29% of the mean size) in rev-vdW-DF2, 0.49 (43%) in r²SCAN+rVV10, 0.33 (29%) in optB88-vdW and 0.29 (25%) in RPBE. In rev-vdW-DF2, all of them were too strong. RPBE's error is mostly that of NH₃ and two alkanes, which it binds too weakly or not at all. In rev-vdW-DF2, 7 differences between them of over 0.2 eV (0.61 on average) were 25% off, and 100% had the right sign. So rev-vdW-DF2 missed our pass mark (0.2 eV and 25%, with differences under 50% off and 85% right in sign). Trends between faces are barely tested. No measured case had a halogen, a precursor or a large ligand, or was on Mo or a compound."], "members": [{"member": "Al₃Sc(111)", "rev-vdW-DF2": 1.46, "r²SCAN+rVV10": 1.63, "optB88-vdW": 1.45, "RPBE": 2.45}, {"member": "Al₃Ta(110)", "rev-vdW-DF2": 1.55, "r²SCAN+rVV10": 1.81, "optB88-vdW": 1.46, "RPBE": 2.35}, {"member": "Al₃Ti(110)", "rev-vdW-DF2": 1.75, "r²SCAN+rVV10": 2.01, "optB88-vdW": 1.67, "RPBE": 2.53}, {"member": "C49-TiSi₂(021)", "rev-vdW-DF2": 0.94, "r²SCAN+rVV10": 1.05, "optB88-vdW": 0.93, "RPBE": 1.9}, {"member": "C54-TiSi₂(111)", "rev-vdW-DF2": 1.42, "r²SCAN+rVV10": 1.58, "optB88-vdW": 1.41, "RPBE": 2.32}, {"member": "C54-TiSi₂(131)", "rev-vdW-DF2": 1.11, "r²SCAN+rVV10": 1.23, "optB88-vdW": 1.08, "RPBE": 2.2}, {"member": "Co(0001)", "rev-vdW-DF2": 1.49, "r²SCAN+rVV10": 1.55, "optB88-vdW": 1.57, "RPBE": 2.8}, {"member": "CoAl(110)", "rev-vdW-DF2": 1.48, "r²SCAN+rVV10": 1.53, "optB88-vdW": 1.54, "RPBE": 2.51}, {"member": "CoSi(100)", "rev-vdW-DF2": 1.18, "r²SCAN+rVV10": 1.22, "optB88-vdW": 1.18, "RPBE": 2.3}, {"member": "CoSi₂(110)", "rev-vdW-DF2": 1.29, "r²SCAN+rVV10": 1.4, "optB88-vdW": 1.21, "RPBE": 2.28}, {"member": "CoSi₂(111)", "rev-vdW-DF2": 1.31, "r²SCAN+rVV10": 1.39, "optB88-vdW": 1.27, "RPBE": 2.15}, {"member": "CsCl-type RuSi(110)", "rev-vdW-DF2": 1.73, "r²SCAN+rVV10": 1.91, "optB88-vdW": 1.72, "RPBE": 2.83}, {"member": "Cu(111)", "rev-vdW-DF2": 2.17, "r²SCAN+rVV10": 2.19, "optB88-vdW": 2.15, "RPBE": 3.14}, {"member": "D0₂₃-ZrAl₃(110)", "rev-vdW-DF2": 1.51, "r²SCAN+rVV10": 1.74, "optB88-vdW": 1.43, "RPBE": 2.31}, {"member": "HfN(100)", "rev-vdW-DF2": 1.19, "r²SCAN+rVV10": 1.12, "optB88-vdW": 1.03, "RPBE": 2.07}, {"member": "HfSi(210)", "rev-vdW-DF2": 1.66, "r²SCAN+rVV10": 1.86, "optB88-vdW": 1.64, "RPBE": 2.69}, {"member": "IrAl(110)", "rev-vdW-DF2": 1.54, "r²SCAN+rVV10": 1.67, "optB88-vdW": 1.54, "RPBE": 2.58}, {"member": "IrSi(011)", "rev-vdW-DF2": 0.92, "r²SCAN+rVV10": 0.96, "optB88-vdW": 0.88, "RPBE": 1.83}, {"member": "MnP-type RhSi(011)", "rev-vdW-DF2": 0.97, "r²SCAN+rVV10": 1.06, "optB88-vdW": 0.91, "RPBE": 1.9}, {"member": "Mo(110)", "rev-vdW-DF2": 0.89, "r²SCAN+rVV10": 0.94, "optB88-vdW": 0.97, "RPBE": 2.1}, {"member": "Mo(111)", "rev-vdW-DF2": 1.15, "r²SCAN+rVV10": 1.17, "optB88-vdW": 1.15, "RPBE": 2.21}, {"member": "Mo(321)", "rev-vdW-DF2": 0.7, "r²SCAN+rVV10": 0.71, "optB88-vdW": 0.72, "RPBE": 1.74}, {"member": "Mo₃Si(110)", "rev-vdW-DF2": 1.26, "r²SCAN+rVV10": 1.43, "optB88-vdW": 1.22, "RPBE": 2.22}, {"member": "Mo₅Si₃(110)", "rev-vdW-DF2": 1.28, "r²SCAN+rVV10": 1.45, "optB88-vdW": 1.27, "RPBE": 2.33}, {"member": "NbSi₂(10-12)", "rev-vdW-DF2": 1.07, "r²SCAN+rVV10": 1.17, "optB88-vdW": 1.07, "RPBE": 2.01}, {"member": "Ni(111)", "rev-vdW-DF2": 1.6, "r²SCAN+rVV10": 1.67, "optB88-vdW": 1.66, "RPBE": 2.88}, {"member": "NiAl(100)", "rev-vdW-DF2": 0.98, "r²SCAN+rVV10": 1.14, "optB88-vdW": 0.9, "RPBE": 1.78}, {"member": "NiAl(110)", "rev-vdW-DF2": 2.06, "r²SCAN+rVV10": 2.2, "optB88-vdW": 2.03, "RPBE": 2.98}, {"member": "NiSi(010)", "rev-vdW-DF2": 0.91, "r²SCAN+rVV10": 0.92, "optB88-vdW": 0.87, "RPBE": 1.92}, {"member": "NiSi(111)", "rev-vdW-DF2": 0.73, "r²SCAN+rVV10": 0.8, "optB88-vdW": 0.69, "RPBE": 1.57}, {"member": "NiSi₂(111)", "rev-vdW-DF2": 0.95, "r²SCAN+rVV10": 1.02, "optB88-vdW": 0.9, "RPBE": 1.77}, {"member": "Ni₂Al₃(10-11)", "rev-vdW-DF2": 1.03, "r²SCAN+rVV10": 1.19, "optB88-vdW": 0.95, "RPBE": 1.81}, {"member": "Pt(111)", "rev-vdW-DF2": 1.24, "r²SCAN+rVV10": 1.28, "optB88-vdW": 1.19, "RPBE": 2.36}, {"member": "PtSi(011)", "rev-vdW-DF2": 0.62, "r²SCAN+rVV10": 0.62, "optB88-vdW": 0.58, "RPBE": 1.42}, {"member": "Rh(100)", "rev-vdW-DF2": 1.37, "r²SCAN+rVV10": 1.38, "optB88-vdW": 1.37, "RPBE": 2.51}, {"member": "Rh(111)", "rev-vdW-DF2": 1.5, "r²SCAN+rVV10": 1.5, "optB88-vdW": 1.52, "RPBE": 2.77}, {"member": "Rh(211)", "rev-vdW-DF2": 1.11, "r²SCAN+rVV10": 1.13, "optB88-vdW": 1.11, "RPBE": 2.22}, {"member": "RhAl(110)", "rev-vdW-DF2": 1.74, "r²SCAN+rVV10": 1.89, "optB88-vdW": 1.72, "RPBE": 2.78}, {"member": "Ru(0001)", "rev-vdW-DF2": 1.28, "r²SCAN+rVV10": 1.3, "optB88-vdW": 1.39, "RPBE": 2.6}, {"member": "Ru(10-11)", "rev-vdW-DF2": 1.02, "r²SCAN+rVV10": 1.02, "optB88-vdW": 1.14, "RPBE": 2.3}, {"member": "Ru(10-15)", "rev-vdW-DF2": 0.96, "r²SCAN+rVV10": 0.96, "optB88-vdW": 1.01, "RPBE": 2.07}, {"member": "RuAl(100)", "rev-vdW-DF2": 1.32, "r²SCAN+rVV10": 1.62, "optB88-vdW": 1.23, "RPBE": 2.04}, {"member": "RuAl(110)", "rev-vdW-DF2": 1.29, "r²SCAN+rVV10": 1.32, "optB88-vdW": 1.41, "RPBE": 2.45}, {"member": "ScSi(010)", "rev-vdW-DF2": 1.19, "r²SCAN+rVV10": 1.35, "optB88-vdW": 1.13, "RPBE": 2.11}, {"member": "TaSi₂(10-12)", "rev-vdW-DF2": 1.17, "r²SCAN+rVV10": 1.25, "optB88-vdW": 1.17, "RPBE": 2.13}, {"member": "TiN(100)", "rev-vdW-DF2": 1.83, "r²SCAN+rVV10": 1.83, "optB88-vdW": 1.69, "RPBE": 2.76}, {"member": "TiSi(210)", "rev-vdW-DF2": 1.56, "r²SCAN+rVV10": 1.76, "optB88-vdW": 1.59, "RPBE": 2.74}, {"member": "Ti₅Si₃(0001)", "note": "It has no spin in r²SCAN+rVV10, which would make the slab a stronger magnet. Its energy includes rev-vdW-DF2's change with spin less the clean slab's, of -0.04 eV. It had the program's warning on its electronic state: unconfirmed state.", "rev-vdW-DF2": 0.3, "r²SCAN+rVV10": 0.43, "optB88-vdW": 0.35, "RPBE": 1.56}, {"member": "W(110)", "rev-vdW-DF2": 0.87, "r²SCAN+rVV10": 0.82, "optB88-vdW": 0.99, "RPBE": 2.06}, {"member": "ZrSi₂(021)", "rev-vdW-DF2": 0.83, "r²SCAN+rVV10": 0.93, "optB88-vdW": 0.81, "RPBE": 1.77}, {"member": "hexagonal MoSi₂(10-11)", "rev-vdW-DF2": 1.16, "r²SCAN+rVV10": 1.26, "optB88-vdW": 1.13, "RPBE": 2.07}, {"member": "tetragonal MoSi₂(110)", "rev-vdW-DF2": 1.41, "r²SCAN+rVV10": 1.62, "optB88-vdW": 1.34, "RPBE": 2.49}, {"member": "tetragonal MoSi₂(112)", "rev-vdW-DF2": 0.79, "r²SCAN+rVV10": 0.9, "optB88-vdW": 0.73, "RPBE": 1.66}, {"member": "tetragonal WSi₂(112)", "rev-vdW-DF2": 0.73, "r²SCAN+rVV10": 0.82, "optB88-vdW": 0.67, "RPBE": 1.6}, {"member": "β-Mo₂N(001)", "rev-vdW-DF2": 1.29, "r²SCAN+rVV10": 1.35, "optB88-vdW": 1.25, "RPBE": 2.35}, {"member": "γ-TiAl(110)", "rev-vdW-DF2": 1.84, "r²SCAN+rVV10": 2.09, "optB88-vdW": 1.75, "RPBE": 2.5}, {"member": "δ-Ni₂Si(100)", "rev-vdW-DF2": 1.45, "r²SCAN+rVV10": 1.53, "optB88-vdW": 1.44, "RPBE": 2.42}, {"member": "ε-TaN(10-11)", "rev-vdW-DF2": 0.64, "r²SCAN+rVV10": 0.67, "optB88-vdW": 0.62, "RPBE": 1.8}, {"member": "η₂-CuAl(001)", "rev-vdW-DF2": 1.18, "r²SCAN+rVV10": 1.41, "optB88-vdW": 1.08, "RPBE": 1.98}, {"member": "θ-CuAl₂(001)", "rev-vdW-DF2": 1.43, "r²SCAN+rVV10": 1.67, "optB88-vdW": 1.34, "RPBE": 2.14}, {"member": "θ-CuAl₂(101)", "rev-vdW-DF2": 1.5, "r²SCAN+rVV10": 1.58, "optB88-vdW": 1.43, "RPBE": 2.32}], "agreement": {"margin": 0.05, "all methods but RPBE": {"on_each_member's_sign": {"agree": 61, "disagree": 0}, "on_each_pair's_order": {"agree": 1507, "disagree": 82, "too_close_to_tell": 241}}, "all methods": {"on_each_member's_sign": {"agree": 61, "disagree": 0}, "on_each_pair's_order": {"agree": 1363, "disagree": 215, "too_close_to_tell": 252}}, "r²SCAN+rVV10 against rev-vdW-DF2": {"on_each_member's_sign": {"agree": 61, "disagree": 0}, "on_each_pair's_order": {"agree": 1587, "disagree": 24, "too_close_to_tell": 219}, "mean_difference": 0.1, "mean_absolute_difference_as_percent_of_the_mean_size": 8.4, "mean_absolute_difference_in_changes_between_members_as_percent_of_their_mean_size": 23.3}, "optB88-vdW against rev-vdW-DF2": {"on_each_member's_sign": {"agree": 61, "disagree": 0}, "on_each_pair's_order": {"agree": 1591, "disagree": 16, "too_close_to_tell": 223}, "mean_difference": -0.0205, "mean_absolute_difference_as_percent_of_the_mean_size": 4.1, "mean_absolute_difference_in_changes_between_members_as_percent_of_their_mean_size": 16.3}, "RPBE against rev-vdW-DF2": {"on_each_member's_sign": {"agree": 61, "disagree": 0}, "on_each_pair's_order": {"agree": 1455, "disagree": 119, "too_close_to_tell": 256}, "mean_difference": 0.992, "mean_absolute_difference_as_percent_of_the_mean_size": 79.8, "mean_absolute_difference_in_changes_between_members_as_percent_of_their_mean_size": 45.0}}}]}